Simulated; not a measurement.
{"formula": "Sr2CoWO6", "space_group": "P-1", "property": "magnetic ordering temperature, exchange couplings and magnons", "method": {"name": "r²SCAN+U (U = 2.3 eV on Co and 3 eV on W) fit to collinear orders' energies, with a classical Monte Carlo", "program": "The DFT code and UppASD 6.0.2", "known_error": "On oxides and fluorides with a U it was mostly too low, and came within a quarter of the measured ordering temperature for 7 of 9 in our first test but only 1 of 11 in a second, where it gave 0.1 to 2 times the measured one, and it was far too high for a ferromagnetic iodide."}, "notes": ["The couplings are from the energies of collinear orders, with the relaxed crystal held. 17 runs were made, in cells of up to 40 atoms. The k-meshes have 16 to 32 points.", "The magnons are from linear spin-wave theory without anisotropy.", "The Curie–Weiss temperature is much rougher than an ordering temperature, and can have the wrong sign where couplings compete.", "A coupling's neighbours are the number of such pairs that an atom of its first site has, on average.", "With the same couplings, quantum spins S would have mean-field and Curie–Weiss temperatures (S + 1)/S times as large as these classical ones.", "With a U the couplings and magnons may still be too strong. Classical spins order too low, which can hide that in the temperature.", "The values leave out spin–orbit coupling.", "The remaining notes are on the crystal's structure and ground state.", "The crystal's structure is within 0.1 Å of space group C2/m.", "In our tests on oxides, the gap in r²SCAN with a U missed measured ones by 0.5 eV on average, and was about as often too wide as too narrow.", "r²SCAN+U can choose the wrong magnetic order, or give one to a crystal that really has none.", "With a U, an order of the d orbitals can distort a crystal far more than it really does."], "caution": "Some of these results are doubtful; see the notes after them.", "structure": {"cell": {"a": 5.596, "b": 5.601, "c": 5.608, "alpha": 119.5, "beta": 90.39, "gamma": 119.94}, "sites": [["Sr", "2i", 0.2516, 0.4984, 0.7462], ["Co", "1a", 0, 0, 0], ["W", "1f", 0.5, 0, 0.5], ["O", "2i", 0.2246, 0.9923, 0.7034], ["O", "2i", 0.2664, 0.9486, 0.2037], ["O", "2i", 0.2894, 0.5213, 0.288]], "relaxed_in": "r²SCAN+U (U = 2.3 eV on Co and 3 eV on W)", "starting_structure": "a calculated one from the Materials Project"}, "values": {"neel_temperature_K": null, "mean_field_temperature_K": 34, "curie_weiss_temperature_K": -35, "model_keeps_the_order": true, "magnon_bandwidth_meV": 5.9, "fastest_magnon_speed_km_per_s": 6.9, "slowest_magnon_speed_km_per_s": 0.47, "mean_spins_with_what_they_induce_μB": {"Co": 3.0}, "chief_couplings": [{"pair": "Co–Co", "distance_Å": 5.6, "neighbours": 10, "spins": "40% opposed", "J_meV": {"from": -0.1, "to": 0.06}}, {"pair": "Co–Co", "distance_Å": 5.65, "neighbours": 2, "spins": "opposed", "J_meV": -0.03}, {"pair": "Co–Co", "distance_Å": 7.9, "neighbours": 2, "spins": "opposed", "J_meV": -4.21}]}, "ground_state": {"method": "r²SCAN+U", "program": "dft", "energy_above_hull_meV_per_atom": 0, "magnetic_order": "antiferromagnetic"}, "notes_on_the_results": {"notes": ["They are fitted to E = −Σ J e·e over pairs of unit vectors, so a positive J favours parallel spins. There are 7 couplings, out to 7.9 Å, which take in those of longer bonds. The fit misses the energies by 0.03 meV per spin, where those energies span 8.9 meV per spin.", "All of one atom's couplings add up to: Co +8.68 meV. In such a sum each counts as positive where it favours this order. In the model, parallel spins lie 8.9 meV per spin above this order, with the structure held.", "In the model this order is stable against every small turn, so no spiral, canting or other order lies lower.", "In a classical Monte Carlo (UppASD) it orders at 8.3 K, against 34 K in mean field. Its couplings of over a twentieth of the strongest join the spins only into chains. The Monte Carlo's figure then rests on what little holds the order together, and on the shape of the sample that was simulated, so it isn't given as a value. Whether and where the real crystal orders would also depend on quantum fluctuations and on the anisotropy, which is left out.", "The remaining notes are on the crystal's structure and ground state.", "The crystal's relaxation began in space group I4/m with 10 atoms in the primitive cell, and didn't keep that symmetry."]}, "run_times": {"this_property": ["r²SCAN+U single point, 17 runs (spin-polarised): from 19 s (20 atoms, 32 k-points) to 79 s (40 atoms, 16 k-points) on 16 vCPUs, summing to 11 min.", "UppASD, classical Heisenberg Monte Carlo temperature scan with the model's ground state and spin waves (2 spins and 14 couplings per cell, supercells of some thousands of spins): 16 s on 16 vCPUs (Intel Xeon).", "Together these used 3.1 vCPU-hours."]}}